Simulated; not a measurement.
{"formula": "Ca2AlVO6", "space_group": "C2/m", "property": "effective masses", "method": {"name": "r²SCAN without spin–orbit coupling or phonons, as the bare bands' conductivity masses, averaged over each edge's carriers at 300 K", "program": "The DFT code and BoltzTraP2 26.3.1", "known_error": "In our tests against HSE06 with spin–orbit coupling, r²SCAN's mean masses were 8% off for the electrons of 12 semiconductors and 13% off for the holes of nine, which were mostly too light."}, "notes": ["A carrier's mass is the harmonic mean over directions.", "The distance to the next band is the least at one k-point, among the states within 0.1 eV of the edge.", "Coordinates of k are in the reciprocal axes of the conventional cell.", "The remaining notes are on the crystal's structure and ground state.", "The gap in r²SCAN is typically 20 to 30% too narrow, by our tests."], "structure": {"cell": {"a": 9.081, "b": 5.256, "c": 5.283, "beta": 125.52}, "sites": [["Ca", "4i", 0.2503, 0, 0.7447], ["Al", "2a", 0, 0, 0], ["V", "2d", 0, 0.5, 0.5], ["O", "4i", 0.2517, 0, 0.1882], ["O", "8j", 0.0335, 0.2509, 0.2851]], "relaxed_in": "r²SCAN", "starting_structure": "a calculated one from the Alexandria database"}, "values": {"electron_mass_mₑ": 1.6, "electron_masses_by_direction_mₑ": {"along b": 1.2, "along c": 1.4, "normal to the bc plane": 3.5}, "electron_density_of_states_mass_mₑ": 3.5, "effective_density_of_conduction_states_at_300_K_per_cm3": 1.6e+20, "conduction_bottom_at": "zone-boundary point k = (1, 0, 0)", "distance_to_the_next_conduction_band_eV": 0.04, "hole_mass_mₑ": 1.6, "hole_masses_by_direction_mₑ": {"along b": 1.1, "along c": 1.2, "normal to the bc plane": 29}, "hole_density_of_states_mass_mₑ": 4.1, "effective_density_of_valence_states_at_300_K_per_cm3": 2.1e+20, "valence_top_at": "near k = (0.57, 0, 0)", "distance_to_the_next_valence_band_eV": 0.16}, "ground_state": {"method": "r²SCAN", "program": "dft", "energy_above_hull_meV_per_atom": 49, "magnetic_order": "none"}, "notes_on_the_results": {"notes": ["The valence band comes within 0.02 eV of its top at the zone-boundary point k = (1, 0, 0) too."]}, "run_times": {"this_property": ["r²SCAN single point with band energies (10 atoms, 96 k-points, bands at 150 k-points): 11 s on 4 vCPUs (AMD EPYC).", "r²SCAN single point with band energies, 4 runs (10 atoms, 96 k-points): from 6 s (bands at 286 k-points) to 13 s (bands at 258 k-points) on 16 vCPUs (AMD EPYC), summing to 37 s.", "BoltzTraP2, band interpolation and Boltzmann transport (10 atoms, 8 bands, 666 irreducible k-points): 13 s on 4 vCPUs (AMD EPYC).", "Together these used 11 vCPU-minutes."]}}